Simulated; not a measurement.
{"formula": "Mg2Ag7ZnSb2", "space_group": "Cmmm", "property": "relaxed structure and formation energy", "method": {"name": "r²SCAN", "program": "dft", "known_error": "On alloys and other crystals with few anions or none in our tests, it missed measured formation enthalpies by 0.05 eV per atom and volumes by 1.5% on average. Its competing phases and elements may have used any of our builds. Put on one zero, their energies agreed within 0.13 meV per atom in nine of ten, but about one magnetic run in fifty ended in another state."}, "notes": ["A learned potential took the relaxation's first steps, and DFT finished it. No distortion of lower symmetry was looked for, except any that an order of spins or orbitals brings, so the crystal may be unstable against one.", "The values with spin–orbit coupling rest on a further run, with no atom moved. All the others leave it out.", "The hull is built from a list of measured and predicted phases of these elements, in the same method. Most of those were relaxed by a learned potential and then loosely by DFT, which in a few left the potential's cell as it was.", "In our tests the cohesive energies of 22 transition metals missed by 0.4 eV per atom on average, and a compound carries its elements' errors in proportion.", "The states at the Fermi level are averaged over about 0.1 eV.", "A label such as Ag1 counts that element's sites, in the structure's order.", "Our list of phases has no other structure of this formula, so none was compared."], "values": {"formation_energy_eV_per_atom": -0.055, "energy_above_hull_meV_per_atom": 103, "cohesive_energy_eV_per_atom": 2.56, "band_gap_eV": 0.0, "states_at_fermi_level_per_eV_per_atom": 0.31, "unenhanced_sommerfeld_coefficient_mJ_per_K2_per_mol_of_atoms": 0.74, "density_g_per_cm3": 7.99, "volume_Å3_per_atom": 19.27, "magnetic_order": "none", "formation_energy_with_spin_orbit_eV_per_atom": -0.055, "band_gap_with_spin_orbit_eV": 0.0, "states_at_fermi_level_with_spin_orbit_per_eV_per_atom": 0.31, "dimensions_of_bonding": 3, "is_polar": false, "nearest_neighbours_Å": {"Ag–Ag": 2.84, "Ag–Zn": 2.85, "Mg–Ag": 2.86, "Ag–Sb": 2.89}, "neighbours": {"Mg": "6 Ag (2 at 2.86 and 4 at 3.00 Å) and 4 Sb (2 at 2.94 and 2 at 3.01 Å)", "Ag1": "8 Ag at 2.85 Å and 4 Zn (2 at 2.94 and 2 at 3.01 Å) [cuboctahedron]", "Ag2": "4 Ag (1 at 2.84, 2 at 3.01 and 1 at 3.03 Å), 2 Mg at 2.86 Å and 2 Sb at 2.89 Å", "Ag3": "6 Ag (2 at 2.85, 2 at 2.94 and 2 at 3.01 Å), 2 Zn at 2.85 Å, 2 Mg at 3.00 Å and 2 Sb at 3.01 Å [cuboctahedron]", "Zn": "12 Ag (8 at 2.85, 2 at 2.94 and 2 at 3.01 Å) [cuboctahedron]", "Sb": "6 Ag (2 at 2.89 and 4 at 3.01 Å) and 4 Mg (2 at 2.94 and 2 at 3.01 Å)"}, "lowest_mixture_of_other_formulas": [{"formula": "Ag", "share_of_atoms": 0.472}, {"formula": "Mg3Sb2", "space_group": "Ia-3", "share_of_atoms": 0.278, "formation_energy_eV_per_atom": -0.517, "structure_is_from": "the Materials Project"}, {"formula": "Ag2Zn", "space_group": "P-62m", "share_of_atoms": 0.167, "formation_energy_eV_per_atom": -0.038, "structure_is_from": "Alexandria"}, {"formula": "ZnSb2", "space_group": "P2_1/c", "share_of_atoms": 0.083, "formation_energy_eV_per_atom": -0.097, "structure_is_by_analogy": true}], "energy_above_that_mixture_meV_per_atom": 103}, "structure": {"cell": {"a": 5.872, "b": 6.016, "c": 13.094}, "sites": [["Mg", "4k", 0, 0, 0.3103], ["Ag", "2a", 0, 0, 0], ["Ag", "4h", 0.2421, 0, 0.5], ["Ag", "8m", 0.25, 0.25, 0.1468], ["Zn", "2b", 0.5, 0, 0], ["Sb", "4l", 0, 0.5, 0.3116]], "relaxed_in": "r²SCAN", "before_relaxation": {"source": "a calculated one from the Alexandria database", "space_group": "Cmmm", "cell": {"a": 5.931, "b": 6.024, "c": 13.276}, "sites": [["Mg", "4k", 0, 0, 0.3116], ["Ag", "2a", 0, 0, 0], ["Ag", "4h", 0.2414, 0, 0.5], ["Ag", "8m", 0.25, 0.25, 0.1492], ["Zn", "2b", 0.5, 0, 0], ["Sb", "4l", 0, 0.5, 0.3125]]}}, "notes_on_the_results": {"notes": ["The formation energy is relative to hcp Mg, fcc Ag, hcp Zn and rhombohedral Sb.", "The Mg₃Sb₂ in the mixture lies 21 meV per atom below its usual form, which is in space group P-3m1 (COD 1539534).", "No lower state came from starting with parallel or opposed spins."]}, "run_times": {"relaxation_and_ground_state": ["The learned potential PET-MAD, first guess at the structure, which DFT may not use (12 atoms): 19 s on 4 vCPUs (AMD EPYC).", "r²SCAN single point, 6 runs (12 atoms): from 13 s (144 k-points, light settings) to 37 s (144 k-points, spin-polarised, light settings) on 4 vCPUs, summing to 2.1 min.", "r²SCAN single point, 6 runs: from 8 s (12 atoms, 432 k-points) to 22 s (24 atoms, 72 k-points, spin-polarised, light settings) on 16 vCPUs, summing to 1.9 min.", "r²SCAN relaxation (12 atoms, 216 k-points, 6 steps): 30 s on 16 vCPUs (Intel Xeon).", "r²SCAN single point with band energies (12 atoms, 196 k-points, bands at 200 k-points): 18 s on 16 vCPUs (AMD EPYC).", "r²SCAN single point with density of states (12 atoms, 147 k-points, 1,176-point k-mesh for the density of states): 13 s on 16 vCPUs (AMD EPYC).", "r²SCAN+SOC single point with density of states (12 atoms, 147 k-points, 1,176-point k-mesh for the density of states): 61 s on 16 vCPUs (AMD EPYC).", "Together these used 73 vCPU-minutes."]}}